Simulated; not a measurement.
{"formula": "BaAlSi4O3N5", "space_group": "Cmc2_1", "property": "refractive index and optical absorption", "method": {"name": "r²SCAN by independent particles, moved to HSE06's gap, without excitons, local fields, phonons or spin–orbit coupling", "program": "dft", "known_error": "In our tests on 54 crystals with direct gaps over 1.2 eV, it missed the refractive index measured below the gap by 3% on average, while Abbe numbers were about a quarter too high, and absorption near the edge was often only half the measured."}, "notes": ["The remaining notes are on the crystal's structure and ground state.", "The gap in r²SCAN is typically 20 to 30% too narrow, by our tests."], "structure": {"cell": {"a": 5.631, "b": 13.701, "c": 9.377}, "sites": [["Ba", "4a", 0, 0.0274, 0], ["Al", "4a", 0, 0.4714, 0.2712], ["Si", "4a", 0, 0.2891, 0.0607], ["Si", "4a", 0, 0.2976, 0.5029], ["Si", "8b", 0.2488, 0.3279, 0.7826], ["O", "4a", 0, 0.4, 0.1165], ["O", "8b", 0.2471, 0.4468, 0.7622], ["N", "4a", 0, 0.1999, 0.3788], ["N", "4a", 0, 0.2908, 0.875], ["N", "4a", 0, 0.4076, 0.4349], ["N", "8b", 0.2484, 0.2235, 0.1139]], "relaxed_in": "r²SCAN", "starting_structure": "a calculated one from the Open Quantum Materials Database"}, "values": {"refractive_index_at_long_wavelengths": 1.83, "electronic_permittivity": 3.35, "refractive_index_at_589_nm": 1.86, "refractive_index_at_589_nm_by_polarisation": {"along a": 1.89, "along b": 1.83, "along c": 1.85}, "birefringence_at_long_wavelengths": 0.054, "birefringence_at_589_nm": 0.06, "abbe_number": 46, "onset_of_direct_absorption_at_1_per_μm_eV": 4.86, "onset_above_band_gap_eV": 0.31, "onset_of_direct_absorption_at_10_per_μm_eV": 6.31, "direct_absorption_at_589_nm_per_μm": 0, "efficiency_of_an_ideal_solar_cell_0.5_μm_thick_by_direct_absorption_percent": 0.0}, "ground_state": {"method": "r²SCAN", "program": "dft", "energy_above_hull_meV_per_atom": 40, "magnetic_order": "none"}, "notes_on_the_results": {"notes": ["Every transition is moved up by 0.86 eV, which makes the least direct gap 4.57 eV, as in HSE06. That is also its band gap, to within 0.02 eV.", "The transition across r²SCAN's least direct gap, at Γ, is weak: its Kane energy 2|p|²/m is 0.30 eV, as a mean over polarisations (0.91 along a, 0.00 along b and 0.00 along c). The first transition at that point whose mean Kane energy is 1 eV or more lies 2.18 eV higher.", "Some polarisation reaches 1 per μm at 4.63 eV, and at 5.96 eV all of them do, a spread of 1.33 eV. By axis, it is first reached at 4.63 eV along a, 5.96 eV along b and 4.83 eV along c.", "Up to 12 eV, the mean ε₂, smoothed, has a peak of 2.1 at 6.8 eV.", "The onsets share the error of HSE06's gap. In our tests on crystals other than halides to which it gave 4 to 6 eV, HSE06 missed 14 measured band gaps by 0.4 eV on average, nearly always too narrow, and 28 edges of absorption by as much, either way."]}, "run_times": {"this_property": ["HSE06 single point with band energies (28 atoms, 24 k-points, bands at 4 k-points): 41 s on 16 vCPUs (AMD EPYC).", "r²SCAN single point with independent-particle optics, 2 runs (28 atoms, 48 k-points): 47 s (1 k-point for the optics, 57 empty bands) and 23 min (90 empty bands) on 4 vCPUs (AMD EPYC).", "Together these used 1.8 vCPU-hours."]}}